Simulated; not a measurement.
{"property": "binding of a point defect to a dislocation", "host": "Si", "host_structure": "diamond-cubic", "dislocation": "perfect screw dislocation", "burgers_vector": "1/2⟨110⟩, 3.85 Å long", "line": "⟨110⟩", "form": "glide set, reconstructed with a double period, which in r²SCAN lies 0.08 eV/Å above the lowest form found", "defect": "interstitial Ni", "series": ["Interstitials at the perfect screw dislocation (glide set) in Si, by defect", "Interstitial Ni at the dislocations of Si, by dislocation", "Interstitial Ni at the perfect screw dislocation (glide set) in diamond-cubic elements, by host"], "definition": "The defect's energy in the perfect crystal less that at its best place found at the core, each over the same cell without it, so that a positive value means attraction. The defect is defined by the atoms added and removed, and may take any shape. The main value has the Fermi level at the middle of each method's own gap, and on each side the charge that HSE06 makes stable there, among those found. The cores' own bands keep their filling.", "cell": "A periodic cell of 576 atoms, 15.4 Å long along the line, has two straight dislocations of opposite sign. Each lies 19 Å from the nearest other, and the cell was strained to cancel its mean stress, except along the line. They were begun undissociated, and the cell is too small for widely split partials. One dislocation takes the defect.", "method": "Plane-wave PAW DFT in our DFT code, at 0 K, with no vibrations or spin–orbit coupling. Every run has a cutoff of 330 eV (the middle of its fade, and below the program's default for many elements) and Gaussian smearing of 0.01 eV. r²SCAN relaxed the structures, at its own lattice. The values in HSE06 and a dielectric-dependent r²SCAN hybrid (8.5% exact exchange, which is 1/ε∞ in r²SCAN) are single points on those. Each supercell's energy follows our DFT code's search for lower electronic states, magnetic ones included. The reference is a perfect supercell of 576 atoms with the same length along the line. Forces are under 0.02 eV/Å, at the k-point (¼, ¼, ¼). Charged cells have Kumagai and Oba's correction, with r²SCAN's static permittivity (a mean of 11.7), and the two cells are aligned by the potential at the atoms farthest from the cores. A charge counts only where our own test finds its carriers bound to the defect, and not spread through the cell or along a core. A carrier that only a hybrid's own relaxation would trap is missed.", "search": "At the core the learned potential PET-OMat made 96 relaxations, from unlike hollows and other places and from random leaps. At each charge of the main search another learned potential relaxed 76 starts. In 32 more in all, the interstitial had changed places with a near atom. DFT relaxed 7 structures: the lowest of those, and at other charges its own lowest. The perfect crystal was searched likewise, with 4 in DFT.", "known_errors": "This kind of calculation missed its small check against measurements. In Si, r²SCAN binds neutral O 44% and neutral B 90% more strongly than measured, and neutral Au 53% more weakly, though measurements average over sites. A weaker check of sites, mostly against images of nitride alloys, passed with 9 of 10: in eight cases in GaN, AlN and diamond (four from one experiment) r²SCAN puts the solute on the observed side of the core, as its size alone would, and in GaN it picks the dislocation that gathers more Al, but not the one that gathers more Mg. Binding energies in other hosts, and the charge levels, are unchecked. In 15 repeats, a cell with 1.8 times the atoms changed r²SCAN's binding by 0.025 eV (3%) on average, and by up to 0.08 eV (20%) for a charged dopant in GaAs. In 5, a longer line changed it by 0.016 eV (1%) on average. In 29 random cases, two searches from different seeds, one twice as wide and neither with exchanges of atoms, gave main values within 0.05 eV in 25. For a vacancy and an interstitial in SiC they differed by 0.6 and 0.7 eV (19 and 66%). In 6 cases the energy at some charge differed by over 0.1 eV, so the other charges and the levels are less sure. On 67 bindings in 14 semiconductors, r²SCAN in VASP differed by 0.024 eV (2%) on average, and at most by 0.18 eV (43%), for Cu in InP. That leaves out five in which VASP ended in another spin state, and those in which it gave no value. In 58 tests of r²SCAN, PBEsol and RPBE on small cells, these settings gave forces within 0.5% of those at 600 eV with the default cores.", "charge": {"at_the_core": 0, "in_the_perfect_crystal": 0}, "binding_energy_eV": {"r²SCAN": 0.72, "HSE06": 0.62, "dielectric-dependent r²SCAN hybrid": 0.7}, "agreement": "All find attraction. They span 0.10 eV, or 15% of their mean size.", "by_charge": {"+2": {"r²SCAN at the core": "not calculated", "r²SCAN in the perfect crystal": "leaves holes in a band"}, "+1": {"r²SCAN at the core": "leaves holes in a band", "r²SCAN in the perfect crystal": "not calculated"}, "0": {"r²SCAN at the core": "6 Si at 2.24–2.29 Å, 0.0 μB", "r²SCAN in the perfect crystal": "6 Si at 2.29–2.36 Å, 0.0 μB", "binding_eV": {"r²SCAN": 0.72, "HSE06": 0.62}}}, "charge_levels": {"about": "Transitions between the charges that count, in eV above the perfect crystal's valence edge, so with no shallow, hydrogen-like ones. HSE06 has only the charges that r²SCAN makes stable, or nearly so, in or near its gap, at the core or in the crystal. The core's are given only within the window in which the clean core stays neutral, as judged by the clean array's bands and by opening a bond to trap two carriers.", "r²SCAN": {"crystal's_gap": 0.77, "in_the_perfect_crystal": "none found", "window": [0.21, 0.57], "at_the_core": "none found", "binding_eV_with_the_Fermi_level_at_the_window's_ends": [0.72, 0.72]}, "HSE06": {"crystal's_gap": 1.15, "in_the_perfect_crystal": "none found", "window": [0.22, 0.95], "at_the_core": "none found", "binding_eV_with_the_Fermi_level_at_the_window's_ends": [0.62, 0.62]}}, "by_place": {"about": "r²SCAN's binding at each unlike place that it relaxed, with the charge 0 there and in the perfect crystal. ", "columns": ["x from the core's middle (Å)", "y", "the clean site's volume (% over the crystal's)", "nearest atoms", "binding (eV)"], "rows": [[1.0, 1.5, 3.8, "6 Si at 2.24–2.29 Å", 0.72], [-4.2, -1.6, -0.5, "7 Si at 2.21–2.71 Å", 0.32], [3.2, 4.7, 1.2, "6 Si at 2.27–2.31 Å", 0.31], [-1.4, 4.9, 0.4, "6 Si at 2.30–2.42 Å", 0.3]]}, "structures_in_r²SCAN": {"about": "Of the main states. Atoms are given in Å from the guest, with z along the line, and at the core y normal to {111}. The crystal's nearest neighbours are 2.36 Å apart. An interstitial's clean site is the six nearest atoms of the clean cell. A Löwdin charge depends on its basis, and suits only a comparison of the two places.", "clean_core": {"period_ang": 7.7, "in_7.70_ang_of_line": {"rings_of_3_4_5_or_7_atoms": {"5": 4, "7": 8}, "atoms_without_their_four_usual_neighbours": {}}, "shortest_and_longest_bonds_ang": {"Si–Si": [2.29, 2.52]}, "least_and_greatest_bond_angle_deg": [92, 126]}, "at_the_core": {"ang_from_the_core's_middle": 1.8, "clean_site's_Voronoi_volume_percent_over_the_crystal's": 3.8, "electron's_potential_energy_at_the_clean_site_over_the_far_atoms'_eV": -0.14, "nearest_atoms": "6 Si at 2.24–2.29 Å", "host_atoms_that_moved_over_0.3_bonds": 0, "Lowdin_charge_e": 0.52, "moment_added_to_the_cell_muB": 0.0, "atoms": ["Ni 0.00 0.00 0.00", "Si 1.85 -1.24 0.24", "Si -1.79 1.32 -0.22", "Si -1.84 -1.00 0.80", "Si -0.30 -2.09 -0.76", "Si 0.56 2.02 -0.93", "Si 1.68 1.22 0.98", "Si 1.72 1.20 -2.94", "Si 0.52 2.04 2.99", "Si -0.25 -2.07 -3.23", "Si -1.84 -0.94 3.27", "Si 3.05 -1.97 -1.65", "Si -2.90 2.20 1.68", "Si 1.87 -1.14 -3.46", "Si -2.82 2.03 -2.19", "Si 2.86 -1.95 2.22", "Si -1.72 1.37 3.50"]}, "in_the_perfect_crystal": {"nearest_atoms": "6 Si at 2.29–2.36 Å", "host_atoms_that_moved_over_0.3_bonds": 0, "Lowdin_charge_e": 0.51, "moment_added_to_the_cell_muB": 0.0, "relaxation_volume_from_the_cell's_pressure_ang3": 4.3, "atoms": ["Ni 0.00 0.00 0.00", "Si -0.86 2.12 0.00", "Si 0.28 -1.11 1.98", "Si 0.28 -1.11 -1.98", "Si 1.42 -1.88 0.00", "Si 0.30 1.30 1.94", "Si 0.30 1.30 -1.94", "Si -3.03 -1.07 0.00", "Si -1.95 -1.88 1.94", "Si -3.07 1.29 0.00", "Si -1.95 -1.88 -1.94", "Si 2.52 2.07 1.93", "Si 2.52 2.07 -1.93", "Si 3.64 -1.08 0.00", "Si 3.62 1.28 0.00"]}}, "run_times": ["r²SCAN relaxation of the host alone in the dipole's cell, with a search for lower electronic states, in our DFT code (576 atoms): 301 s on 32 vCPUs (AMD EPYC).", "a search of a defect's sites and shapes, with the learned potential PET-OMat, 2 runs (576 atoms): 174 to 249 s each on 16 vCPUs (AMD EPYC).", "r²SCAN relaxation of the defect in the dipole's cell, with a search for lower electronic states, in our DFT code, 7 runs (577 atoms): 36 to 54 s each on one H100.", "relaxations with a learned potential, and not DFT, 9 runs (577 atoms): 5 to 16 s each on one shared H100.", "HSE06 single point of the defect in the dipole's cell, with a search for lower electronic states, in our DFT code (577 atoms): 62 s on one H100.", "HSE06 single point of the host alone in the dipole's cell, with a search for lower electronic states, in our DFT code (576 atoms): 44 s on one H200.", "r²SCAN relaxation of carriers that the clean core traps, in the dipole's cell, with a search for lower electronic states, in our DFT code, 2 runs (576 atoms): 362 to 719 s each on 32 vCPUs (AMD EPYC).", "dielectric-dependent r²SCAN hybrid single point of the defect in the dipole's cell, with a search for lower electronic states, in our DFT code (577 atoms): 74 s on one H100.", "dielectric-dependent r²SCAN hybrid single point of the host alone in the dipole's cell, with a search for lower electronic states, in our DFT code (576 atoms): 59 s on one H200.", "r²SCAN relaxation of the host alone in the perfect supercell, with a search for lower electronic states, in our DFT code (576 atoms): 321 s on 32 vCPUs (AMD EPYC).", "r²SCAN relaxation of the defect in the perfect supercell, with a search for lower electronic states, in our DFT code, 4 runs (577 atoms): 494 to 1,187 s each on 32 vCPUs (AMD EPYC).", "HSE06 single point of the defect in the perfect supercell, with a search for lower electronic states, in our DFT code (577 atoms): 60 s on one H200.", "HSE06 single point of the host alone in the perfect supercell, with a search for lower electronic states, in our DFT code (576 atoms): 47 s on one H100.", "dielectric-dependent r²SCAN hybrid single point of the defect in the perfect supercell, with a search for lower electronic states, in our DFT code (577 atoms): 72 s on one H200.", "dielectric-dependent r²SCAN hybrid single point of the host alone in the perfect supercell, with a search for lower electronic states, in our DFT code (576 atoms): 56 s on one H200."]}